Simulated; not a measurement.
{"formula": "VNiGe", "space_group": "P2_1/m", "property": "Bader charges", "method": {"name": "r²SCAN, with Bader's analysis of the density", "program": "our DFT code", "known_error": "In our tests on over 100 crystals, our DFT code's and VASP's mean charges of an element differed by 0.01 e in the median, and by about 0.3 e at most, in perchlorates, where our DFT code's match a calculation with all the electrons."}, "notes": ["Sites are numbered by element in the order of the structure's list, and are given only where an element's atoms differ by 0.05 e or more.", "A Bader charge is not an oxidation state: in a salt it's usually smaller, and in an alloy it also counts how the atoms share the space.", "Our own script averages the atoms' charges, and gives any maximum of the density on a bond between two like atoms of a non-metal or metalloid to those atoms.", "Electrons between the atoms, as in an electride, count as an atom's unless the density has a maximum there.", "The remaining notes are on the crystal's structure and ground state.", "r²SCAN can give a metal moments that are too large, or that the real one lacks, and can choose the wrong order.", "r²SCAN's large moments on V made several metals' volumes over 5% too large in our tests."], "caution": "The crystal's structure or ground state is in some doubt; see the notes after the results.", "structure": {"cell": {"a": 6.1, "b": 3.72, "c": 10.425, "beta": 90.01}, "sites": [["V", "2e", 0.0195, 0.25, 0.2094], ["V", "2e", 0.5292, 0.25, 0.1246], ["V", "2e", 0.6632, 0.25, 0.4179], ["Ni", "2e", 0.0026, 0.25, 0.5884], ["Ni", "2e", 0.1434, 0.25, 0.9624], ["Ni", "2e", 0.6383, 0.25, 0.702], ["Ge", "2e", 0.247, 0.25, 0.4145], ["Ge", "2e", 0.2674, 0.25, 0.7494], ["Ge", "2e", 0.7603, 0.25, 0.9159]], "relaxed_in": "r²SCAN", "starting_structure": "a calculated one from the Alexandria database"}, "values": {"mean_charges_e": {"V": 1.08, "Ni": -0.41, "Ge": -0.68}, "charges_of_unlike_sites_e": {"Ni1": -0.37, "Ni2": -0.42, "Ni3": -0.43, "Ge1": -0.55, "Ge2": -0.83, "Ge3": -0.65}, "mean_basin_volumes_Å3": {"V": 10.8, "Ni": 12.5, "Ge": 16.1}}, "ground_state": {"method": "r²SCAN", "program": "our DFT code", "energy_above_hull_meV_per_atom": 16, "magnetic_order": "antiferromagnetic"}, "notes_on_the_results": {"notes": ["The remaining notes are on the crystal's structure and ground state.", "The crystal lies 16 meV per atom above another structure of this formula, one from the Materials Project in space group Pnma.", "In its magnetic order, a distortion shifts atoms by up to 0.03 Å, which is averaged out in the structure that is given."]}, "run_times": {"this_property": ["Our DFT code, r²SCAN single point with Bader charges (36 atoms, 192 k-points, spin-polarised): 12 min on 16 vCPUs (Intel Xeon)."]}}